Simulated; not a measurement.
{"material": "amorphous Si₈₁La₁₄Al₅ oxynitride with 56% N", "nominal_atomic_percent": {"Al": 2.01, "La": 5.63, "N": 33.49, "O": 26.32, "Si": 32.55}, "how_its_cells_were_made": "The learned potential PET-MAD-S 1.6 cooled 6 melts of about 100 atoms (starting temperature 3900 to 4100 K) at 85 to 91 K/ps, with its pressure corrected to DFT's, to 45% of their starting temperature, and then to 300 K in a few ps. VASP, in r²SCAN+rVV10 without spin, then relaxed each glass's atoms and volume at 0 K. Springs kept the hot anions from pairing. So fast a quench leaves more disorder than a real glass has, and the composition may really crystallise or unmix.", "cells": 6, "density": {"method": "The volume that VASP's r²SCAN+rVV10 gave after the learned potential's quench.", "known_error": "It was 4% from the measured density (root mean square) in 45 oxide glasses and dense films.", "g_per_cm3": 3.5}, "thermal_conductivity": {"method": "Calculated by the harmonic theory of Allen and Feldman, in r²SCAN+rVV10 without spin, by our plane-wave PAW DFT code. That relaxed each cell's atoms again at its volume, to 0.003 eV/Å, and found its force constants by perturbation theory, at 500 eV and Γ. They were interpolated to 4×4×4 wavevectors, with the long-ranged forces of the Born charges. A mode's diffusivity sums its couplings to the others by the heat flux, and we gave that sum's delta function a Gaussian's standard deviation of 1.5 to 1.6 meV, which is four spacings of the lower half of the modes. The modes have Bose–Einstein statistics, and the structure is frozen at every temperature. Anharmonicity, the long free paths of sound waves, any electrons' heat and a film's interfaces are left out.", "known_error": "It usually reads low, and it failed its check on films. For about 55 bulk oxide glasses at room temperature, it gave a median 0.8 of the measured value, and 0.65 to 1.1 for eight in ten. About a quarter of those were measured as diffusivities, which we multiplied by our own heat capacities. For 19 oxide and nitride films the median was 0.8 too, but that range was 0.5 to 1.6, and it predicted the changes between one laboratory's films no better than assuming none. In–Zn and In–Ga–Zn oxides read 0.45 to 0.75, and no oxide of Hf or Zr could be checked. Other temperatures are nearly unchecked, and the cold values can be much lower still, as Si₃N₄'s was at 100 K.", "numerical_tests": "In tests on three to fourteen oxide cells each, other k-points, a higher cutoff or HSE06 moved the value at 300 K by under 2%. Twice the atoms moved Al₂O₃'s by 2%, and SiO₂'s by −1 ± 8%. VASP's force constants, with our own sum, agreed within 3% in two cells.", "at_300_k_w_per_m_k": 0.97, "its_standard_error_over_the_cells": 0.02, "by_cell_at_300_k_w_per_m_k": {"1": 0.956, "2": 0.967, "3": 1.05, "4": 0.935, "5": 0.91, "6": 1.01}, "thermal_diffusivity_at_300_k_mm2_per_s": 0.489, "by_temperature_w_per_m_k": {"100 K": 0.388, "150 K": 0.601, "200 K": 0.761, "250 K": 0.88, "300 K": 0.97, "400 K": 1.09, "500 K": 1.17, "600 K": 1.21}}, "minimum_thermal_conductivity": {"method": "Cahill and Pohl's formula, for comparison, with the speeds of sound from Voigt's averages of VASP's r²SCAN+rVV10 elastic constants. For those a learned potential proposed how the ions follow a strain.", "known_error": "For about 75 oxides and nitrides, the value at 300 K was a median 1.0 times the measured one, and 0.7 to 1.6 for eight in ten. Such cells' Young's moduli average about a fifth under the measured ones, so the speeds are probably a tenth low.", "longitudinal_and_transverse_speeds_km_per_s": [7.27, 4.08], "at_300_k_w_per_m_k": 1.3, "at_high_temperature_w_per_m_k": 1.6}, "thermodynamics": {"method": "Our harmonic sums over the same r²SCAN+rVV10 modes of our DFT code, at constant volume.", "known_error": "They weren't checked against measurements. They leave out anharmonicity, expansion, the glass transition and the configurational entropy.", "heat_capacity_j_per_g_k": {"100 K": 0.182, "150 K": 0.3, "200 K": 0.404, "250 K": 0.493, "300 K": 0.567, "400 K": 0.677, "500 K": 0.75, "600 K": 0.799}, "vibrational_entropy_at_300_k_j_per_k_and_mole_of_atoms": 13.3, "zero_point_energy_mev_per_atom": 101.0}, "vibrations": {"method": "Our sums over the same harmonic r²SCAN+rVV10 modes and Allen–Feldman diffusivities of our DFT code, with the cells pooled. A participation ratio is 1 where all atoms share a mode's energy equally.", "known_error": "They weren't checked against measurements. In four cells of various glasses, VASP's wavenumbers agreed within about 5 cm⁻¹ (root mean square). So small a cell describes the lowest band poorly, and overstates a localised mode's participation ratio.", "columns": ["per cent of the modes", "their mean diffusivity in mm²/s", "per cent of the conductivity at 300 K", "their mean participation ratio at Γ", "per cent of the infrared intensity at Γ, by the Born charges of every cell"], "by_wavenumber_per_cm": {"0 to 100": [4.5, 0.69, 10.4, 0.08, 0.6], "100 to 200": [10.7, 0.608, 21.1, 0.34, 1.8], "200 to 300": [12.0, 0.606, 22.1, 0.46, 2.2], "300 to 400": [13.1, 0.547, 19.5, 0.47, 4.4], "400 to 500": [12.1, 0.442, 12.6, 0.45, 8.2], "500 to 600": [7.7, 0.35, 5.4, 0.4, 5.9], "600 to 700": [7.0, 0.289, 3.3, 0.32, 6.0], "700 to 800": [7.8, 0.2, 2.0, 0.26, 12.6], "800 to 900": [6.9, 0.188, 1.3, 0.2, 18.0], "900 to 1000": [7.3, 0.19, 1.1, 0.17, 18.6], "1000 to 1100": [6.8, 0.229, 0.9, 0.17, 15.1], "1100 to 1200": [3.5, 0.208, 0.3, 0.09, 5.7], "1200 to 1300": [0.6, 0.073, 0.0, 0.03, 0.8], "1300 to 1400": [0.1, 0.053, 0.0, 0.02, 0.2]}}, "dielectric_response": {"method": "Perturbation theory in r²SCAN+rVV10 by our DFT code, on a shifted 2×2×2 mesh, with the ions' part from the harmonic modes at Γ. One soft mode can dominate that part in a cell, so these are medians over every cell.", "known_error": "These weren't themselves checked against measurements. In 356 oxide cells both constants were a median 2% above those of a method in VASP, whose static constant erred by about 25% against measured oxides. That one was 1.6 to 1.8 times too high for five of nine films with much La or Zr, and only 0.4 to 0.6 of the four highest measured constants, those of Nb₂O₅, SrTa₂O₆, LaLuO₃ and a bismuth borate.", "electronic_dielectric_constant": 3.63, "static_dielectric_constant": 9.8, "mean_born_charges_e": {"Al": 2.8, "La": 4.0, "N": -2.38, "O": -2.03, "Si": 3.22}}, "run_times": ["r²SCAN+rVV10 relaxation, perturbation theory with a field and Allen–Feldman sums in our DFT code, 6 runs (97 to 102 atoms): 363 to 491 s each on 16 vCPUs (AMD EPYC)."]}